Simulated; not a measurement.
{"formula": "LaMnO3", "space_group": "P6_3/mmc", "property": "plasma frequency and Fermi velocity", "method": {"name": "r²SCAN+U (U = 1.7 eV on Mn)", "program": "The DFT code and BoltzTraP2 26.3.1", "known_error": "In our tests on 28 metals, its plasma frequencies missed the measured ones by 13% in the median and were mostly too high, most of all in the magnets Fe and FeSn, at 1.7 and 2.6 times the measured."}, "notes": ["These figures depend on the U, and this method can leave a real Mott insulator metallic.", "These are the figures of the magnetic order that is given, and can change much with that order.", "The remaining notes are on the crystal's structure and ground state.", "r²SCAN+U can choose the wrong magnetic order, or give one to a crystal that really has none."], "caution": "Some of these results are doubtful; see the notes after them.", "values": {"plasma_frequency_eV": null, "rms_fermi_velocity_1e5_m_per_s": null, "resistivity_times_mean_free_path_1e-16_ohm_m2": null}, "structure": {"cell": {"a": 3.815, "c": 11.355}, "sites": [["La", "2a", 0, 0, 0], ["Mn", "2c", "1/3", "2/3", 0.25], ["O", "2b", 0, 0, 0.25], ["O", "4f", "1/3", "2/3", 0.0873]], "relaxed_in": "r²SCAN+U (U = 1.7 eV on Mn)", "starting_structure": "a calculated one from the Alexandria database"}, "ground_state": {"method": "r²SCAN+U", "program": "dft", "energy_above_hull_meV_per_atom": 109, "magnetic_order": "antiferromagnetic", "kind_of_order_is_decided_in_this_method": false}, "notes_on_the_results": {"notes": ["BoltzTraP2 interpolated the bands from 305 irreducible k-points. The sums over the Fermi surface are at 300 K, without spin–orbit coupling. The plasma frequency is Drude's, unscreened. All electrons are taken to have one mean free path λ, which isn't calculated. Correlations that make electrons heavier are left out. The figures below failed a check, so they are only a guide, and aren't given as values.", "The plasma frequency is 0.49 eV in the ab plane and 0.01 along c, with a root mean square of 0.40. The root-mean-square velocity is 2.40 × 10⁵ m/s. On their own k-mesh, these sums have 0.015 states per eV and atom at the Fermi level.", "The resistivity times λ is 658 × 10⁻¹⁶ Ω m² in the ab plane and over 100000 along c, with a harmonic mean of 986. A product of over 999 isn't given as a value, since it is only rough, and the k-mesh's noise can make it far too low.", "With under 0.02 states per eV and atom at the Fermi level the sums are unsure, since the k-meshes may miss or misjudge such small pockets of carriers. The valence and conduction bands overlap by next to nothing, if at all, so the number of carriers depends strongly on the temperature.", "A plasma frequency under 0.2 eV may be mostly the k-mesh's noise.", "The remaining notes are on the crystal's structure and ground state.", "The crystal lies 109 meV per atom above another structure of this formula, a measured one (COD 1006141) in space group Pnma.", "The magnetic order is undecided, since the lowest states are too close to rank with confidence.", "The Mn ions lie on a symmetry axis and, by a rough count from the net moment, may have their d level partly filled, and no run started from a Jahn–Teller distortion that alternates from ion to ion. So r²SCAN+U could have missed a gap that needs such a distortion, or an order of the orbitals or charges.", "The crystal comes out as a metal with its U, which suits insulators: a U favours moments, and an order of charges or orbitals that would open a gap can be missed."]}, "run_times": {"this_property": ["r²SCAN+U single point with band energies, 5 runs (10 atoms, 845 k-points, spin-polarised): from 20 s (bands at 57 k-points) to 77 s (bands at 320 k-points) on 16 vCPUs (Intel Xeon), summing to 3.5 min.", "BoltzTraP2, band interpolation and Boltzmann transport, 3 runs (10 atoms, 6 bands): from 2 s (57 irreducible k-points) to 2 s (305 irreducible k-points) on 4 vCPUs (AMD EPYC), summing to 6 s.", "Together these used 56 vCPU-minutes."]}}